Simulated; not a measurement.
{"formula": "HfFeNi4", "space_group": "F-43m", "property": "orbital make-up of the electronic states", "method": {"name": "r²SCAN, with Löwdin's projections of the states", "program": "our DFT code", "known_error": "In our tests on 61 crystals, our DFT code and VASP agreed within 0.05 eV on a centre and 1 point on a share nine times in ten, but another choice of orbitals often changes a share by 10 to 60% of itself, and typically moves a centre by 0.1 eV, or by 0.3 for an early metal's d and 0.7 for a metal's p."}, "notes": ["Our DFT code projects the states on free atoms' orbitals, made orthogonal by Löwdin's method, and our own script averages over energy, so counts and shares are approximate.", "A shell's centre is the mean energy of the middle 80% of its filled states, over all its element's atoms, and its marks are the means around their 10% and 90% points. Its count includes its share of the bonds, so a formally empty shell has one too.", "Energies are from the Fermi level, and states are counted down to −12 eV, or −17 for Hf 5d. A shell may have gaps between its marks, so its centre is a mean and needn't be a level. Weight in a distant band can pull a mark far out, and the centre too.", "Densities of states are of both spins, and are converged to about 5%, except beside narrow peaks and in dips. Those at the Fermi level are averaged over about 0.1 eV, so beside a steep edge they take in its tail.", "The rest of the states lies in shells that aren't named, such as most elements' outer s, or in no orbital, as between the atoms. Most metals' empty p shells aren't projected on, so their neighbours' counts and shares take in part of that weight.", "These states are calculated without spin–orbit coupling, which would split Hf 5d.", "The remaining notes are on the crystal's structure and ground state.", "r²SCAN puts the magnetic metals Cr, Fe and Co too low in energy beside many of their compounds, so one that has been made can seem unstable, most of all where that element is among its competing phases.", "r²SCAN can give a metal moments that are too large, or that the real one lacks, and can choose the wrong order."], "structure": {"cell": {"a": 6.674}, "sites": [["Hf", "4a", 0, 0, 0], ["Fe", "4c", 0.25, 0.25, 0.25], ["Ni", "16e", 0.624, 0.624, 0.624]], "relaxed_in": "r²SCAN", "starting_structure": "a calculated one from the Alexandria database"}, "values": {"filled_shells": {"Hf 5d": {"electrons_per_atom": 3.3, "centre_eV": -2.99, "lower_mark_eV": -5.3, "upper_mark_eV": -0.7}, "Fe 3d": {"electrons_per_atom": 6.5, "centre_eV": -3.56, "lower_mark_eV": -5.0, "upper_mark_eV": -1.0}, "Ni 3d": {"electrons_per_atom": 8.8, "centre_eV": -2.33, "lower_mark_eV": -4.1, "upper_mark_eV": -0.8}}, "states_at_the_fermi_level_per_eV_per_atom": 0.42, "mean_states_per_eV_per_atom_in_ranges_from_the_fermi_level": {"−1.5 to 0 eV": 1.43, "−0.3 to 0 eV": 0.69, "0 to 0.3 eV": 0.66, "0 to 1.5 eV": 0.81}, "shares_at_the_fermi_level_percent": {"Ni 3d": 43, "Fe 3d": 23, "Hf 5d": 14, "the rest": 21}, "states_at_the_fermi_level_per_eV_per_atom_of_its_element": {"Hf 5d": 0.36, "Fe 3d": 0.57, "Ni 3d": 0.27}}, "ground_state": {"method": "r²SCAN", "program": "our DFT code", "energy_above_hull_meV_per_atom": 86, "magnetic_order": "ferromagnetic"}, "notes_on_the_results": {"notes": ["Within 1.5 eV of the Fermi level the density of states, per eV and atom and averaged over about 0.1 eV, is highest (2.34) at −1.25 eV. Within 1.5 eV of the Fermi level it is lowest (0.30) at +1.35 eV."]}, "run_times": {"this_property": ["Our DFT code, r²SCAN single point with density of states (6 atoms, 9×9×9 k-mesh, 17×17×17 k-mesh for the density of states, spin-polarised): 93 s on 4 vCPUs (AMD EPYC)."]}}